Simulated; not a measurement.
{"formula": "ZnWO4", "space_group": "P2/c", "property": "point defect", "of": {"defect": "O vacancy", "site": ["O", "4g", 0.2832, 0.394, 0.0635]}, "method": {"name": "r²SCAN supercell at one k-point, searched from several starting structures in PBEsol, corrected for its size, and set against HSE06's band edges", "program": "VASP 6.6.1, with our DFT code for the band edges and the permittivity, and pydefect 0.10.1 for the correction", "known_error": "Seven anion vacancies' levels were 0.6 eV from measured ones on average; formation energies were 0.5 eV off for Schottky and Frenkel pairs, nearly all in halides, and a like calculation of neutral oxygen vacancies was 0.8 eV off."}, "notes": ["The remaining notes are on the crystal's structure and ground state.", "In a wide-gap oxide of Ti, V, Nb, Ta, Mo or W, the gap in r²SCAN is typically 0 to 15% below the measured edge of absorption, by our tests."], "caution": "Some of these results are doubtful; see the notes after them.", "structure": {"cell": {"a": 4.675, "b": 5.725, "c": 4.912, "beta": 90.56}, "sites": [["Zn", "2e", 0, 0.1795, 0.25], ["W", "2f", 0.5, 0.683, 0.25], ["O", "4g", 0.2438, 0.124, 0.5969], ["O", "4g", 0.2832, 0.394, 0.0635]], "relaxed_in": "r²SCAN", "starting_structure": "a measured one from the Crystallography Open Database"}, "values": {"host_band_gap_eV": 4.39, "stable_charges": [2, 1, 0, -1, -2], "further_charges_may_be_stable": true, "transition_levels": [{"charges": "+2/+1", "above_valence_band_eV": 3.17, "below_conduction_band_eV": 1.21}, {"charges": "+1/0", "above_valence_band_eV": 3.41, "below_conduction_band_eV": 0.98}, {"charges": "0/-1", "above_valence_band_eV": 4.08, "below_conduction_band_eV": 0.31}, {"charges": "-1/-2", "above_valence_band_eV": 4.1, "below_conduction_band_eV": 0.28}], "formation_energy_with_fermi_level_at_valence_band_top_eV": {"+2": -4.43, "+1": -1.26, "0": 2.15, "-1": 6.23, "-2": 10.33}, "formation_energy_with_fermi_level_in_mid_gap_eV": -0.05, "growth_for_these_energies": {"favours_the_defect": "most", "chemical_potentials_from_elements_at_0_K_eV": {"O": -3.16}, "in_equilibrium_with": ["solid ZnO from the Materials Project", "solid Zn₂W₃O₈ from our own calculations"]}, "opposite_growth": {"chemical_potentials_from_elements_at_0_K_eV": {"O": -1.1}, "in_equilibrium_with": ["O₂ gas at 1000 K and 1 bar"], "adds_to_formation_energy_eV": 2.06}, "unpaired_electrons": {"+2": 0, "+1": 1, "0": 0, "-1": 1, "-2": 0}, "capture_of_a_carrier": {"charge_before": 1, "captures": "hole", "zero_phonon_line_eV": 3.17, "relaxation_energy_eV": 1.21, "mean_phonon_energy_meV": 54, "huang_rhys_factor": 22.5, "classical_barrier_to_nonradiative_capture_eV": 0.79, "emission_peak_if_radiative_eV": 1.96, "emission_width_at_300_K_eV": 0.68}}, "ground_state": {"method": "r²SCAN", "program": "our DFT code", "energy_above_hull_meV_per_atom": 0, "magnetic_order": "none"}, "notes_on_the_results": {"notes": ["Charges from +2 to −4 were calculated, in a supercell of 96 atoms whose images lie 11.0 Å apart. There, at one mean-value k-point, away from Γ, VASP relaxed 17 defect structures with PBEsol, and then, with r²SCAN, the best at each charge that the defect held. A relaxation stops, often at its first step in the second functional, once it is predicted to gain under 4 meV more in the first or 8 meV in the second, and that gain is counted. One that runs out of steps may have up to 50 meV left. The size correction (after Kumagai and Oba) uses a static permittivity of 14 to 22 by axis. Of two sites it is on the one that is lowest at a charge of +2, by 0.03 eV in PBEsol. Its other charges were started only there, and on another site its levels may differ.", "Aligned by the mean electrostatic potential, HSE06's valence-band top lies 0.80 eV below r²SCAN's, and its conduction-band bottom 0.41 eV above r²SCAN's, whose gap is 3.18 eV with the supercell's settings. These values leave out spin–orbit coupling, which hardly changes the ground state's gap. Unless it is said below, a deep level stays put while those edges move, so its depth changes by that edge's shift.", "At a charge of +2, its 2 nearest W (at first 1.90 to 2.14 Å away) move about 0.2 Å outwards, and its nearest Zn (at first 2.03 Å away) moves about 0.35 Å outwards. At a charge of +1, with one unpaired electron and 70% of the atoms' spin on one W, its 2 nearest W (at first 1.90 to 2.14 Å away) move about 0.15 Å outwards, and its nearest Zn (at first 2.03 Å away) moves about 0.25 Å outwards. At a charge of 0, its 2 nearest W (at first 1.90 to 2.14 Å away) move by under 0.05 Å on average, and its nearest Zn (at first 2.03 Å away) moves about 0.15 Å inwards. At a charge of −1, with one unpaired electron and 57% of the atoms' spin on two W, its 2 nearest W (at first 1.90 to 2.14 Å away) move about 0.05 Å inwards, and its nearest Zn (at first 2.03 Å away) moves about 0.65 Å inwards. At a charge of −2, its 2 nearest W (at first 1.90 to 2.14 Å away) move about 0.2 Å inwards, and its nearest Zn (at first 2.03 Å away) moves about 0.65 Å inwards.", "At a charge of +1 the defect can capture a hole from the valence-band top, which frees 3.17 eV. The atoms then move, by 4.7 amu^½ Å in mass-weighted distance, and give 1.21 eV to phonons, so the emission peaks at 1.96 eV. Of that relaxation, 0.29 eV is the correction for the cell's size, mostly for the ions' polarisation beyond it. The motion and its forces are only those within the cell. By the forces that set off that motion, the phonons' mean energy is 54 meV, and so the Huang–Rhys factor is 22. That makes the band 0.60 eV wide at half its height in the cold, and 0.68 eV at 300 K. The two states' parabolas cross 0.79 eV up, which is the classical barrier to capture without light. Any error in HSE06's gap passes into these energies. Stiff modes rule the phonons' mean energy, so the Huang–Rhys factor is a lower bound. The hole is taken from its band's edge, though by this method it first traps itself in this crystal, by 0.41 eV, which would lower the zero-phonon line by as much. In our tests in GaN, this method's emission peaks were 0.15 to 0.9 eV too low.", "That near the conduction-band bottom, and at so high a charge, (−1/−2) may not lie in the gap at all, given the error of the correction for the cell's size. At a charge of −3 the defect has more electrons than its kind usually holds. The extra electrons may be trapped on the host's atoms beside it, and no run shows whether they would be lower if trapped far away.", "A charge more negative than −2 would be unusual for this defect, and isn't counted. Whether a charge more negative than −2 is stable isn't known, since that turns on an energy that this method can't give.", "These numbers aren't settled, and are only for information. With the Fermi level at the valence-band top, the formation energy came out at 14.69 eV at a charge of −3 and 19.39 eV at −4. Counted from the valence-band top, the runs put the level (−2/−3) at 4.36 eV.", "O₂ is taken as no richer than at 1000 K and 1 bar, and all else is at 0 K. With the Fermi level less than 2.22 eV above the valence-band top its energy is below zero, so it would form until it had pushed the Fermi level back.", "The level (0/−1) lies inside r²SCAN's own conduction band, and would leave the gap if it moved with that edge to HSE06's. The level (−1/−2) lies inside r²SCAN's own conduction band, and would leave the gap if it moved with that edge to HSE06's. The charges +1 and −1 are stable by 0.12 eV at most, which is within this method's error, so they may not all be stable. In such a compound of W, HSE06's gap may be too wide as well as too narrow, and the levels' depths err with it. The edges' error also passes into the formation energies of charged states, and of those with a shallow or localised carrier.", "The remaining notes are on the crystal's structure and ground state.", "Learned potentials relaxed some other structures of this formula and put them higher, and DFT didn't calculate them, so one may still be lower."]}, "run_times": {"this_property": ["Our DFT code, r²SCAN single point (12 atoms, 72 k-points): 9 s on 4 vCPUs (Intel Xeon Platinum 8259CL).", "Our DFT code, HSE06 single point with band energies (12 atoms, 48 k-points, bands at 5 k-points): 36 s on 16 vCPUs (AMD EPYC).", "Our DFT code, r²SCAN single point with band energies (12 atoms, 160 k-points, bands at 4 k-points): 10 s on 4 vCPUs (Intel Xeon 6975P-C).", "Our DFT code, r²SCAN DFPT Γ-point phonons, permittivity and Born charges with their ground state (12 atoms, 72 k-points, further k-points of its own for the field's response): 55 s on 4 vCPUs (Intel Xeon 6975P-C).", "pydefect, finite-size charge corrections, 23 runs: 2 to 3 s each on 4 vCPUs, summing to 57 s.", "Its runs, timed or not, include those on the perfect crystal, and any on an element, but not those behind its hull of competing phases."]}}